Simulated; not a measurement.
{"formula": "Ag3PS3", "space_group": "C2/c", "property": "electric field gradients and quadrupole couplings", "method": {"name": "r²SCAN", "program": "dft", "known_error": "In our tests on 74 crystals, 83 quadrupole couplings of various elements lay typically 10% from the measured ones, and within 25% four times in five, though small ones can be far off."}, "notes": ["The gradients are for atoms at rest. Vzz is the tensor's principal value of largest size. A coupling is the size of eQVzz/h, for the isotope's tabulated quadrupole moment Q (Stone, IAEA, INDC(NDS)-0833, 2021). A site's number counts its element's sites in the structure's order.", "The remaining notes are on the crystal's structure and ground state.", "r²SCAN puts Cu's and Ag's filled d levels too high, so such a compound's gap is typically 0.6 to 1.1 eV too narrow, and can close."], "caution": "Some of these results are doubtful; see the notes after them.", "structure": {"cell": {"a": 12.092, "b": 6.002, "c": 17.378, "beta": 109.82}, "sites": [["Ag", "8f", 0.0379, 0.0801, 0.4336], ["Ag", "8f", 0.1181, 0.4177, 0.9329], ["Ag", "8f", 0.1685, -0.004, 0.2124], ["P", "8f", 0.1765, 0.4951, 0.5791], ["S", "8f", 0.0815, 0.418, 0.1556], ["S", "8f", 0.1522, 0.0898, 0.8478], ["S", "8f", 0.1806, 0.14, 0.5807]], "relaxed_in": "r²SCAN", "starting_structure": "a guess, made by putting other elements into another crystal's structure, and relaxing or resizing it with learned potentials"}, "values": {"sites": {"Ag1": {"Vzz_1e21_V_per_m2": 6.3, "asymmetry": 0.38}, "Ag2": {"Vzz_1e21_V_per_m2": 9.8, "asymmetry": 0.84}, "Ag3": {"Vzz_1e21_V_per_m2": -12.4, "asymmetry": 0.79}, "P": {"Vzz_1e21_V_per_m2": -9.17, "asymmetry": 0.07}, "S1": {"Vzz_1e21_V_per_m2": 14.5, "asymmetry": 0.18, "Vzz_axis": "towards a neighbouring P", "isotope": "33S", "quadrupole_coupling_size_MHz": 24.3, "highest_NQR_line_MHz": 12.2}, "S2": {"Vzz_1e21_V_per_m2": 13.8, "asymmetry": 0.75, "Vzz_axis": "towards a neighbouring P", "isotope": "33S", "quadrupole_coupling_size_MHz": 23.1, "highest_NQR_line_MHz": 12.6}, "S3": {"Vzz_1e21_V_per_m2": 13.8, "asymmetry": 0.24, "Vzz_axis": "towards a neighbouring P", "isotope": "33S", "quadrupole_coupling_size_MHz": 23.2, "highest_NQR_line_MHz": 11.7}}}, "ground_state": {"method": "r²SCAN", "program": "dft", "energy_above_hull_meV_per_atom": 31, "magnetic_order": "none"}, "notes_on_the_results": {"notes": ["By Löwdin's projections, S1's p orbital along the axis of Vzz holds 1.22 electrons, and the two across it 1.73 each on average; S2's p orbital along the axis of Vzz holds 1.24 electrons, and the two across it 1.73 each on average; S3's p orbital along the axis of Vzz holds 1.25 electrons, and the two across it 1.73 each on average. These counts move charge from anions to cations, so they compare only between sites with like neighbours, and to about 0.03 electron. In our tests such counts followed large changes of a gradient, but not always those of about 10%.", "Where the asymmetry is near 1, Vzz's sign and axis say little.", "The remaining notes are on the crystal's structure and ground state.", "Learned potentials relaxed some other structures of this formula and put them higher, and DFT didn't calculate them, so one may still be lower."]}, "run_times": {"this_property": ["r²SCAN single point with electric field gradients (28 atoms, 72 k-points): 15 s on 16 vCPUs (AMD EPYC).", "r²SCAN single point (28 atoms, 72 k-points): 27 s on 16 vCPUs (AMD EPYC).", "Together these used 11 vCPU-minutes."]}}